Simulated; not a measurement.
{"title": "Ge dissolved in β-W", "series": ["Ge in elemental metals, on the host's site", "Guests in β-W, on the host's site"], "method": "Plane-wave PAW DFT in our DFT code, in a neutral periodic cell of the ideal crystal, of fixed size, at 0 K, with no zero-point energy or spin–orbit coupling. The learned potential PET-OMat-S 1.0 proposed starting structures, and gives none of the values. r²SCAN relaxed them with quicker settings: a 2×2×2 k-mesh, a smearing of 0.2 eV, coarser grids, larger cores for a host's late metals, and plane waves that fade out around 390 eV. r²SCAN's energies are single points at those structures, on a 5×5×5 mesh (interpolated from a coarser one) with that cutoff at 390 eV and a search for lower electronic and magnetic states, and are extrapolated from a smearing of 0.1 eV to none. PBEsol, RPBE and optB86b-vdW gave single points on the coarse mesh, with spin only where r²SCAN has moments and with those structures stretched to each one's own lattice, and take r²SCAN's correction for the mesh.", "definitions": "A solution energy is that of putting one guest atom in the crystal, and is positive where that costs energy. The guest comes from diamond-cubic Ge. A removed host atom joins the host. A relaxation volume is by how much the defect would swell a free crystal, from the cell's pressure. The strain energy is roughly what that swelling would take off the solution energy, and hasn't been taken off. A route's highest saddle includes the making of any vacancy, and so is its activation energy in equilibrium, along its easiest direction. Routes and sites that aren't listed aren't compared, and may be lower.", "known_errors": "These solution energies haven't been checked against measurements. In metals, solutes' activation energies by vacancies were on average 6% off the measured ones, and their differences 74%. That misses our mark for the differences. In tests, a final mesh 1.6 times as dense moved 9 solution energies by 0.03 eV on average (0.9% of their size, and 0.06 eV at most). Cells of twice the size moved 15 solution energies by 0.05 eV on average (1.4% of their size, and 0.19 eV at most). VASP in our DFT code's place moved 9 solution energies by 0.01 eV on average (0.3% of their size, and 0.03 eV at most).", "host": {"name": "β-W", "structure": "A15 (the β phase)", "space_group": "Pm-3n (223)", "r²SCAN lattice constants, Å": [5.054, 5.054, 5.054], "r²SCAN bulk modulus, GPa": 314, "supercell": "128 sites, at least 14.29 Å from their images"}, "sites": {"on the W site": {"solution energy, eV": {"r²SCAN": 0.89, "PBEsol": 0.66, "RPBE": 0.94, "optB86b-vdW": 0.84}, "agreement": "r²SCAN, PBEsol, RPBE and optB86b-vdW put it from 0.66 to 0.94 eV, a spread of 31% of r²SCAN's value.", "in r²SCAN": {"guest's nearest atoms' distances, Å": {"W": [2.81, 2.81, 2.81, 2.81, 2.81, 2.81, 2.81, 2.81, 2.81, 2.81, 2.81, 2.81]}, "guest's Bader charge, e": -0.64, "guest's Bader volume, Å³": 15.7, "guest's moment, μB": 0.0, "relaxation volume, Å³": -2.8, "those distances in the perfect crystal, Å": {"W": [2.83, 2.83, 2.83, 2.83, 2.83, 2.83, 2.83, 2.83, 2.83, 2.83, 2.83, 2.83]}, "guest's distance from the site, Å": 0.0, "largest move of a host atom, Å": 0.02, "strain energy of the fixed cell, eV": 0.0, "atoms around the guest (x y z from it, Å)": "W 0.00 -2.51 -1.27; W 0.00 -2.51 1.27; W 0.00 2.51 -1.27; W 0.00 2.51 1.27; W -2.51 -1.27 0.00; W -2.51 1.27 0.00; W 2.51 1.27 0.00; W 2.51 -1.27 0.00; W 1.27 0.00 2.51; W -1.27 0.00 -2.51; W 1.27 0.00 -2.51; W -1.27 0.00 2.51", "each Wyckoff site's energy over the lowest, with the quicker settings, eV": [["2a", 0.0], ["6c", 0.32]]}}}, "compared": {"each route's highest saddle over the guest on its lowest site, eV": {"by vacancies": {"r²SCAN": 6.28, "PBEsol": 6.09, "RPBE": 5.74, "optB86b-vdW": 5.86}}}, "run_times": ["r²SCAN relaxation of the perfect supercell, in our DFT code (128 atoms): 149 s on 16 vCPUs (AMD EPYC).", "r²SCAN single points at the full cutoff, on the fine mesh with a search for lower electronic states, and on the coarse mesh, in our DFT code (128 atoms): 1,585 s on 16 vCPUs (AMD EPYC).", "single points in PBEsol, RPBE, optB86b-vdW, in our DFT code (128 atoms): 244 s on 8 vCPUs (AMD EPYC).", "relaxations of a reference crystal or molecule in each functional, in our DFT code, 6 runs (1 to 8 atoms): 4 to 27 s each on 8 vCPUs (AMD EPYC, Intel Xeon).", "a search for single sites' forms with the learned potential PET-OMat-S 1.0, which only proposes structures (128 atoms): 67 s on 4 vCPUs (Intel Xeon).", "r²SCAN relaxations of one site, in our DFT code (128 atoms): 486 s on 8 vCPUs (AMD EPYC 9755).", "r²SCAN single points at the full cutoff, on the fine mesh with a search for lower electronic states, and on the coarse mesh, in our DFT code (128 atoms): 41 s on one H100.", "single points in PBEsol, RPBE, optB86b-vdW, in our DFT code (128 atoms): 13 s on one H100."]}